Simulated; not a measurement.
{"formula": "MnCu5Zn8", "space_group": "C2", "property": "relaxed structure and formation energy", "method": {"name": "r²SCAN", "program": "dft", "known_error": "On magnetic metals in our tests, it missed measured formation enthalpies by 0.08 eV per atom and volumes by 2% on average. Its competing phases and elements may have used any of our builds. Put on one zero, their energies agreed within 0.13 meV per atom in nine of ten, but about one magnetic run in fifty ended in another state."}, "notes": ["A learned potential took the relaxation's first steps, and DFT finished it. No distortion of lower symmetry was looked for, except any that an order of spins or orbitals brings, so the crystal may be unstable against one.", "The hull is built from a list of measured and predicted phases of these elements, in the same method. Most of those were relaxed by a learned potential and then loosely by DFT, which in a few left the potential's cell as it was.", "In our tests the cohesive energies of 22 transition metals missed by 0.4 eV per atom on average, and a compound carries its elements' errors in proportion.", "The states at the Fermi level are averaged over about 0.1 eV.", "A label such as Cu1 counts that element's sites, in the structure's order.", "The formation energy is relative to antiferromagnetic δ-Mn (lower in r²SCAN than its usual form), fcc Cu and hcp Zn.", "Our list of phases has no other structure of this formula, so none was compared.", "r²SCAN can give a metal moments that are too large, or that the real one lacks, and can choose the wrong order."], "values": {"formation_energy_eV_per_atom": -0.046, "energy_above_hull_meV_per_atom": 79, "cohesive_energy_eV_per_atom": 2.51, "band_gap_eV": 0.0, "states_at_fermi_level_per_eV_per_atom": 0.24, "unenhanced_sommerfeld_coefficient_mJ_per_K2_per_mol_of_atoms": 0.56, "density_g_per_cm3": 7.87, "volume_Å3_per_atom": 13.5, "magnetic_order": "ferromagnetic", "kind_of_order_is_decided_in_this_method": true, "net_moment_μB_per_formula_unit": 4.21, "dimensions_of_bonding": 3, "is_polar": true, "nearest_neighbours_Å": {"Cu–Cu": 2.43, "Cu–Zn": 2.45, "Zn–Zn": 2.48, "Mn–Cu": 2.55}, "neighbours": {"Mn": "4 Cu (2 at 2.55 and 2 at 2.89 Å) and 8 Zn (6 at 2.59 to 2.74 and 2 at 3.11 Å)", "Cu1": "4 Cu (2 at 2.43 and 2 at 2.75 Å) and 8 Zn (6 at 2.58 to 2.60 and 2 at 2.97 Å)", "Cu2": "8 Zn at 2.45 to 2.88 Å, 3 Cu (1 at 2.59, 1 at 2.75 and 1 at 2.87 Å) and 1 Mn at 2.89 Å", "Cu3": "3 Cu (1 at 2.43, 1 at 2.58 and 1 at 2.59 Å), 8 Zn at 2.47 to 2.99 Å and 1 Mn at 2.55 Å", "Zn1": "5 Cu at 2.46 to 2.97 Å, 6 Zn at 2.48 to 2.81 Å and 1 Mn at 2.74 Å", "Zn2": "6 Zn at 2.48 to 2.88 Å, 5 Cu (3 at 2.50 to 2.55 and 2 at 2.97 to 2.99 Å) and 1 Mn at 2.59 Å", "Zn3": "5 Cu at 2.47 to 2.68 Å, 5 Zn at 2.56 to 2.88 Å and 1 Mn at 3.11 Å", "Zn4": "5 Cu at 2.45 to 2.60 Å, 6 Zn at 2.57 to 2.73 Å and 1 Mn at 2.70 Å [distorted icosahedron]"}, "lowest_mixture_of_other_formulas": [{"formula": "Cu5Zn8", "space_group": "I-43m", "share_of_atoms": 0.877, "formation_energy_eV_per_atom": -0.126, "structure_is_from": "the Materials Project"}, {"formula": "MnZn", "space_group": "Pm-3m", "share_of_atoms": 0.064, "formation_energy_eV_per_atom": -0.111, "structure_is_from": "the Materials Project"}, {"formula": "Mn2Cu", "space_group": "I4/mmm", "share_of_atoms": 0.059, "formation_energy_eV_per_atom": -0.118, "structure_is_from": "our own calculations"}], "energy_above_that_mixture_meV_per_atom": 79}, "structure": {"cell": {"a": 11.043, "b": 6.496, "c": 6.412, "beta": 124.75}, "sites": [["Mn", "2a", 0, 0, 0], ["Cu", "2b", 0, 0.2986, 0.5], ["Cu", "4c", 0.0428, 0.6607, 0.7573], ["Cu", "4c", 0.0958, 0.3389, 0.2421], ["Zn", "4c", 0.1147, 0.9514, 0.504], ["Zn", "4c", 0.1818, 0.6969, 0.2281], ["Zn", "4c", 0.1963, 0.3343, 0.9833], ["Zn", "4c", 0.211, 0.5622, 0.641]], "relaxed_in": "r²SCAN", "before_relaxation": {"source": "a calculated one from the Alexandria database", "space_group": "C2", "cell": {"a": 11.266, "b": 6.552, "c": 6.496, "beta": 124.79}, "sites": [["Mn", "2a", 0, 0, 0], ["Cu", "2b", 0, 0.3038, 0.5], ["Cu", "4c", 0.042, 0.6617, 0.7481], ["Cu", "4c", 0.0947, 0.3354, 0.2423], ["Zn", "4c", 0.1141, 0.9582, 0.5024], ["Zn", "4c", 0.173, 0.6934, 0.2159], ["Zn", "4c", 0.1942, 0.3263, 0.9803], ["Zn", "4c", 0.2146, 0.559, 0.644]]}}, "run_times": {"relaxation_and_ground_state": ["The learned potential PET-OMat, first guess at the structure, which DFT may not use (14 atoms): 7 s on 4 vCPUs (AMD EPYC).", "r²SCAN single point (14 atoms, 48 k-points, spin-polarised): 48 s on 4 vCPUs (Intel Xeon).", "r²SCAN single point, 12 runs (spin-polarised): from 16 s (14 atoms, 192 k-points, light settings) to 3.5 min (28 atoms, 256 k-points) on 16 vCPUs, summing to 12 min.", "r²SCAN relaxation, 3 runs (spin-polarised): from 81 s (14 atoms, 192 k-points, 6 steps) to 5.5 min (28 atoms, 256 k-points, 4 steps) on 16 vCPUs (Intel Xeon), summing to 8.6 min.", "r²SCAN single point (28 atoms, 256 k-points, spin-polarised): 6.2 min on 32 vCPUs (Intel Xeon).", "r²SCAN relaxation (28 atoms, 256 k-points, spin-polarised, 6 steps): 47 min on 32 vCPUs (Intel Xeon).", "r²SCAN single point with band energies (14 atoms, 8×8×8 k-mesh, bands at 282 k-points, spin-polarised): 2.2 min on 16 vCPUs (Intel Xeon).", "Together these used 35 vCPU-hours."]}}